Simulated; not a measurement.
{"series": "A surface atom hands back one end group and leaves with two (the surface: Ge(111), with one H on each top Ge atom; the site: 1; the atom's bonds to the solid: 1; the added atom: Ge; the group that moves: Cl)", "what_changes": "the atom's end groups", "about": "These values are gathered from the members' own records, and the series may have further members that aren't given here. A pair of members is compared in the methods that have both. The methods disagree on it if two put it in opposite orders, each by more than any stated margin, and it's otherwise too close to tell if one is within that margin. Signs are counted likewise. A percentage is null where the mean size is within the margin. Agreement between methods doesn't show that they're right.", "quantities": [{"quantity": "the barrier from the lowest earlier minimum on the surface to the saddle, in eV", "methods_and_checks": ["Plane-wave PAW DFT on slabs in VASP 6.6.1, with no zero-point terms. A learned potential proposed the structures, r²SCAN+rVV10 converged them, and any other method is a single point on those. Against seven measured activation energies of eliminations from silanes, halodisilanes and germanes in the gas, r²SCAN+rVV10 with zero-point terms was off by 0.18 eV on average (8%), and missed our mark on the changes between like reactions (0.28 eV off, or about 100% of their mean size). On those molecules ωB97M-V (7%) and CCSD(T) (5%) met our marks. Taking SiF₂, SiCl₂, GeCl₂ or GeBr₂ out of a whole dimer on a perfect (100) terrace needed about twice the energy that their measured desorption temperatures imply (2.1 eV or 93% more, for an assumed prefactor of 10¹⁴ per second), which missed our mark, so a real face probably loses them by another route. These checks, and any counts of repeated searches, are from calculations in our DFT code, another code. The quickest 26 of 28 steps that were searched afresh in both codes had the same sort of outcome, though in one a search found only a part of the path. Their r²SCAN+rVV10 barriers and other energies differed by a mean 0.018 eV (under 2%), and by at most 0.05 eV but for two reaction energies (0.13 and 0.28 eV), whose searches probably found different products. The other 2 weren't compared. RPBE has no dispersion term, so can put a state that dispersion binds, as it does a large adsorbed molecule, far too high. The methods' agreement is therefore also counted without it. A value “on a cluster” is a hybrid's on the slab, corrected to the named method on a cluster that is cut from it, and so isn't independent of that hybrid's."], "members": [{"member": "Cl₃", "r²SCAN+rVV10": 1.14, "HSE06-D3(BJ)": 1.23, "rev-vdW-DF2": 0.9, "RPBE": 0.95, "ωB97M-V on a cluster": 1.23}, {"member": "HCl₂", "note": "Its own record lists a doubt. Its saddle is very loose, or another motion's.", "r²SCAN+rVV10": 1.42, "HSE06-D3(BJ)": 1.44, "rev-vdW-DF2": 1.13, "RPBE": 1.26, "ωB97M-V on a cluster": 1.42}, {"member": "H₂Cl", "note": "Only a part of the step has a saddle."}], "agreement": {"margin": 0.03, "all methods but RPBE and ωB97M-V on a cluster": {"on_each_member's_sign": {"agree": 2, "disagree": 0}, "on_each_pair's_order": {"agree": 1, "disagree": 0}}, "all methods": {"on_each_member's_sign": {"agree": 2, "disagree": 0}, "on_each_pair's_order": {"agree": 1, "disagree": 0}}, "HSE06-D3(BJ) against r²SCAN+rVV10": {"on_each_member's_sign": {"agree": 2, "disagree": 0}, "on_each_pair's_order": {"agree": 1, "disagree": 0}, "mean_difference": 0.055, "mean_absolute_difference_as_percent_of_the_mean_size": 4.3, "mean_absolute_difference_in_changes_between_members_as_percent_of_their_mean_size": 25.0}, "rev-vdW-DF2 against r²SCAN+rVV10": {"on_each_member's_sign": {"agree": 2, "disagree": 0}, "on_each_pair's_order": {"agree": 1, "disagree": 0}, "mean_difference": -0.265, "mean_absolute_difference_as_percent_of_the_mean_size": 20.7, "mean_absolute_difference_in_changes_between_members_as_percent_of_their_mean_size": 17.9}, "RPBE against r²SCAN+rVV10": {"on_each_member's_sign": {"agree": 2, "disagree": 0}, "on_each_pair's_order": {"agree": 1, "disagree": 0}, "mean_difference": -0.175, "mean_absolute_difference_as_percent_of_the_mean_size": 13.7, "mean_absolute_difference_in_changes_between_members_as_percent_of_their_mean_size": 10.7}, "ωB97M-V on a cluster against r²SCAN+rVV10": {"on_each_member's_sign": {"agree": 2, "disagree": 0}, "on_each_pair's_order": {"agree": 1, "disagree": 0}, "mean_difference": 0.045, "mean_absolute_difference_as_percent_of_the_mean_size": 3.5, "mean_absolute_difference_in_changes_between_members_as_percent_of_their_mean_size": 32.1}}}, {"quantity": "the largest rise on the whole way from the reactants to the products, any desorption included, in eV", "methods_and_checks": ["Plane-wave PAW DFT on slabs in VASP 6.6.1, with no zero-point terms. A learned potential proposed the structures, r²SCAN+rVV10 converged them, and any other method is a single point on those. Against seven measured activation energies of eliminations from silanes, halodisilanes and germanes in the gas, r²SCAN+rVV10 with zero-point terms was off by 0.18 eV on average (8%), and missed our mark on the changes between like reactions (0.28 eV off, or about 100% of their mean size). On those molecules ωB97M-V (7%) and CCSD(T) (5%) met our marks. Taking SiF₂, SiCl₂, GeCl₂ or GeBr₂ out of a whole dimer on a perfect (100) terrace needed about twice the energy that their measured desorption temperatures imply (2.1 eV or 93% more, for an assumed prefactor of 10¹⁴ per second), which missed our mark, so a real face probably loses them by another route. These checks, and any counts of repeated searches, are from calculations in our DFT code, another code. The quickest 26 of 28 steps that were searched afresh in both codes had the same sort of outcome, though in one a search found only a part of the path. Their r²SCAN+rVV10 barriers and other energies differed by a mean 0.018 eV (under 2%), and by at most 0.05 eV but for two reaction energies (0.13 and 0.28 eV), whose searches probably found different products. The other 2 weren't compared. RPBE has no dispersion term, so can put a state that dispersion binds, as it does a large adsorbed molecule, far too high. The methods' agreement is therefore also counted without it. A value “on a cluster” is a hybrid's on the slab, corrected to the named method on a cluster that is cut from it, and so isn't independent of that hybrid's."], "members": [{"member": "Cl₃", "r²SCAN+rVV10": 1.14, "HSE06-D3(BJ)": 1.28, "rev-vdW-DF2": 0.9, "RPBE": 0.95, "ωB97M-V on a cluster": 1.23}, {"member": "HCl₂", "note": "Its own record lists a doubt.", "r²SCAN+rVV10": 1.78, "HSE06-D3(BJ)": 1.88, "rev-vdW-DF2": 1.5, "RPBE": 1.26, "ωB97M-V on a cluster": 1.65}, {"member": "H₂Cl", "r²SCAN+rVV10": 2.29, "CCSD(T) on a cluster": 2.23, "HSE06-D3(BJ)": 2.35, "rev-vdW-DF2": 2.04, "RPBE": 1.64, "ωB97M-V on a cluster": 2.12}], "agreement": {"margin": 0.03, "all methods but RPBE and ωB97M-V on a cluster and CCSD(T) on a cluster": {"on_each_member's_sign": {"agree": 3, "disagree": 0}, "on_each_pair's_order": {"agree": 3, "disagree": 0}}, "all methods": {"on_each_member's_sign": {"agree": 3, "disagree": 0}, "on_each_pair's_order": {"agree": 3, "disagree": 0}}, "HSE06-D3(BJ) against r²SCAN+rVV10": {"on_each_member's_sign": {"agree": 3, "disagree": 0}, "on_each_pair's_order": {"agree": 3, "disagree": 0}, "mean_difference": 0.1, "mean_absolute_difference_as_percent_of_the_mean_size": 5.8, "mean_absolute_difference_in_changes_between_members_as_percent_of_their_mean_size": 7.0}, "rev-vdW-DF2 against r²SCAN+rVV10": {"on_each_member's_sign": {"agree": 3, "disagree": 0}, "on_each_pair's_order": {"agree": 3, "disagree": 0}, "mean_difference": -0.257, "mean_absolute_difference_as_percent_of_the_mean_size": 14.8, "mean_absolute_difference_in_changes_between_members_as_percent_of_their_mean_size": 3.5}, "RPBE against r²SCAN+rVV10": {"on_each_member's_sign": {"agree": 3, "disagree": 0}, "on_each_pair's_order": {"agree": 3, "disagree": 0}, "mean_difference": -0.453, "mean_absolute_difference_as_percent_of_the_mean_size": 26.1, "mean_absolute_difference_in_changes_between_members_as_percent_of_their_mean_size": 40.0}, "ωB97M-V on a cluster against r²SCAN+rVV10": {"on_each_member's_sign": {"agree": 3, "disagree": 0}, "on_each_pair's_order": {"agree": 3, "disagree": 0}, "mean_difference": -0.07, "mean_absolute_difference_as_percent_of_the_mean_size": 7.5, "mean_absolute_difference_in_changes_between_members_as_percent_of_their_mean_size": 22.6}}}, {"quantity": "the reaction energy, in eV", "methods_and_checks": ["Plane-wave PAW DFT on slabs in VASP 6.6.1, with no zero-point terms. A learned potential proposed the structures, r²SCAN+rVV10 converged them, and any other method is a single point on those. Against seven measured activation energies of eliminations from silanes, halodisilanes and germanes in the gas, r²SCAN+rVV10 with zero-point terms was off by 0.18 eV on average (8%), and missed our mark on the changes between like reactions (0.28 eV off, or about 100% of their mean size). On those molecules ωB97M-V (7%) and CCSD(T) (5%) met our marks. Taking SiF₂, SiCl₂, GeCl₂ or GeBr₂ out of a whole dimer on a perfect (100) terrace needed about twice the energy that their measured desorption temperatures imply (2.1 eV or 93% more, for an assumed prefactor of 10¹⁴ per second), which missed our mark, so a real face probably loses them by another route. These checks, and any counts of repeated searches, are from calculations in our DFT code, another code. The quickest 26 of 28 steps that were searched afresh in both codes had the same sort of outcome, though in one a search found only a part of the path. Their r²SCAN+rVV10 barriers and other energies differed by a mean 0.018 eV (under 2%), and by at most 0.05 eV but for two reaction energies (0.13 and 0.28 eV), whose searches probably found different products. The other 2 weren't compared. RPBE has no dispersion term, so can put a state that dispersion binds, as it does a large adsorbed molecule, far too high. The methods' agreement is therefore also counted without it. A value “on a cluster” is a hybrid's on the slab, corrected to the named method on a cluster that is cut from it, and so isn't independent of that hybrid's."], "members": [{"member": "Cl₃", "r²SCAN+rVV10": 1.13, "HSE06-D3(BJ)": 1.28, "rev-vdW-DF2": 0.86, "RPBE": 0.18, "ωB97M-V on a cluster": 1.06}, {"member": "HCl₂", "note": "Its own record lists a doubt.", "r²SCAN+rVV10": 1.78, "HSE06-D3(BJ)": 1.88, "rev-vdW-DF2": 1.5, "RPBE": 0.96, "ωB97M-V on a cluster": 1.65}, {"member": "H₂Cl", "r²SCAN+rVV10": 2.29, "CCSD(T) on a cluster": 2.23, "HSE06-D3(BJ)": 2.35, "rev-vdW-DF2": 2.04, "RPBE": 1.64, "ωB97M-V on a cluster": 2.12}], "agreement": {"margin": 0.03, "all methods but RPBE and ωB97M-V on a cluster and CCSD(T) on a cluster": {"on_each_member's_sign": {"agree": 3, "disagree": 0}, "on_each_pair's_order": {"agree": 3, "disagree": 0}}, "all methods": {"on_each_member's_sign": {"agree": 3, "disagree": 0}, "on_each_pair's_order": {"agree": 3, "disagree": 0}}, "HSE06-D3(BJ) against r²SCAN+rVV10": {"on_each_member's_sign": {"agree": 3, "disagree": 0}, "on_each_pair's_order": {"agree": 3, "disagree": 0}, "mean_difference": 0.103, "mean_absolute_difference_as_percent_of_the_mean_size": 6.0, "mean_absolute_difference_in_changes_between_members_as_percent_of_their_mean_size": 7.8}, "rev-vdW-DF2 against r²SCAN+rVV10": {"on_each_member's_sign": {"agree": 3, "disagree": 0}, "on_each_pair's_order": {"agree": 3, "disagree": 0}, "mean_difference": -0.267, "mean_absolute_difference_as_percent_of_the_mean_size": 15.4, "mean_absolute_difference_in_changes_between_members_as_percent_of_their_mean_size": 2.6}, "RPBE against r²SCAN+rVV10": {"on_each_member's_sign": {"agree": 3, "disagree": 0}, "on_each_pair's_order": {"agree": 3, "disagree": 0}, "mean_difference": -0.807, "mean_absolute_difference_as_percent_of_the_mean_size": 46.5, "mean_absolute_difference_in_changes_between_members_as_percent_of_their_mean_size": 25.9}, "ωB97M-V on a cluster against r²SCAN+rVV10": {"on_each_member's_sign": {"agree": 3, "disagree": 0}, "on_each_pair's_order": {"agree": 3, "disagree": 0}, "mean_difference": -0.123, "mean_absolute_difference_as_percent_of_the_mean_size": 7.1, "mean_absolute_difference_in_changes_between_members_as_percent_of_their_mean_size": 8.6}}}]}